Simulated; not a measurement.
{"material": "amorphous Si₃₇B₃₄Y₂₉ oxide", "nominal_atomic_percent": {"B": 12.66, "O": 62.76, "Si": 13.78, "Y": 10.8}, "how_its_cells_were_made": "The learned potential PET-MAD-S 1.6 cooled 6 melts of about 102 atoms (starting temperature 3900 to 4500 K) at 110 to 120 K/ps, with its pressure corrected to DFT's, to 45% of their starting temperature, and then to 300 K in a few ps. VASP, in r²SCAN+rVV10 without spin, then relaxed each glass's atoms and volume at 0 K. Springs kept the hot anions from pairing. So fast a quench leaves more disorder than a real glass has, and the composition may really crystallise or unmix.", "cell": "Number 6 of 6. One cell's values scatter about the glass's.", "atoms_in_the_cell": {"B": 13, "O": 64, "Si": 14, "Y": 11}, "structure": {"method": "A learned potential's quench, last relaxed in r²SCAN+rVV10 by our DFT code.", "cubic_cell_side_angstrom": 10.906, "positions_angstrom": {"B": [[6.33, 2.66, 5.39], [0.49, 8.06, 6.15], [4.75, 4.27, 7.88], [4.42, 7.89, 4.6], [7.9, 4.54, 1.91], [7.17, 10.57, 1.45], [5.27, 7.88, 6.99], [7.85, 0.25, 10.05], [1.43, 4.5, 1.07], [0.7, 6.29, 9.62], [0.93, 2.17, 0.71], [2.61, 8.61, 1.2], [5.85, 2.85, 9.59]], "O": [[10.6, 6.46, 10.49], [4.81, 3.5, 2.44], [0.8, 3.53, 0.33], [7.63, 0.59, 0.53], [2.81, 9.45, 8.45], [8.77, 9.47, 6.97], [9.25, 4.15, 1.81], [8.12, 6.86, 0.4], [4.78, 8.61, 3.51], [1.46, 7.56, 7.02], [0.78, 5.27, 8.72], [0.4, 9.39, 5.98], [6.9, 10.64, 9.26], [7.62, 8.27, 3.61], [9.74, 5.17, 4.2], [5.41, 7.6, 5.6], [6.53, 9.47, 1.03], [6.96, 5.48, 9.29], [5.17, 5.96, 3.47], [8.27, 7.82, 8.97], [7.17, 2.6, 9.55], [2.01, 7.84, 2.1], [5.24, 5.51, 0.77], [2.17, 1.69, 0.89], [10.39, 0.73, 6.76], [9.26, 10.3, 4.59], [0.81, 1.05, 9.18], [7.39, 10.83, 2.79], [10.0, 4.84, 6.75], [4.31, 7.35, 7.74], [10.47, 7.23, 5.59], [5.36, 4.87, 6.84], [2.49, 5.25, 0.81], [9.52, 3.67, 8.95], [3.19, 7.37, 4.84], [4.17, 10.18, 6.17], [0.76, 2.95, 7.4], [3.58, 4.42, 4.62], [2.15, 0.74, 6.96], [2.91, 0.32, 3.05], [7.3, 2.44, 6.33], [3.64, 4.77, 8.47], [5.05, 3.05, 10.68], [7.53, 5.59, 2.6], [9.81, 8.91, 0.65], [6.35, 3.86, 4.6], [3.78, 8.22, 0.54], [1.82, 7.18, 9.54], [10.7, 1.47, 0.89], [5.35, 1.75, 5.23], [4.5, 0.38, 8.42], [4.4, 0.27, 0.85], [7.13, 3.67, 1.17], [2.08, 9.91, 0.83], [5.37, 3.09, 8.31], [6.71, 10.27, 5.17], [7.94, 6.81, 6.6], [0.19, 9.08, 8.82], [0.82, 4.72, 2.39], [5.87, 7.64, 10.23], [6.3, 8.69, 7.5], [9.09, 0.62, 9.67], [1.3, 5.39, 5.17], [10.08, 6.7, 2.1]], "Si": [[7.78, 9.84, 4.05], [4.96, 4.36, 3.84], [7.28, 6.92, 9.88], [9.69, 7.36, 0.65], [0.77, 1.32, 7.63], [10.76, 4.11, 8.04], [5.48, 3.95, 1.04], [10.19, 5.21, 2.63], [7.9, 8.18, 7.44], [2.92, 0.36, 1.46], [3.34, 10.69, 7.46], [9.92, 10.24, 6.07], [10.67, 5.62, 5.48], [1.55, 8.43, 8.44]], "Y": [[6.3, 0.35, 7.07], [4.67, 10.84, 4.13], [2.54, 6.08, 3.16], [5.0, 9.86, 10.21], [9.01, 2.57, 10.84], [3.97, 6.34, 10.05], [10.9, 10.46, 10.52], [3.17, 5.77, 6.43], [7.19, 6.39, 4.64], [6.0, 7.48, 1.79], [7.58, 4.11, 7.78]]}}, "density": {"method": "The volume that VASP's r²SCAN+rVV10 gave after the learned potential's quench.", "known_error": "It was 4% from the measured density (root mean square) in 45 oxide glasses and dense films.", "g_per_cm3": 3.25}, "thermal_conductivity": {"method": "Calculated by the harmonic theory of Allen and Feldman, in r²SCAN+rVV10 without spin, by our plane-wave PAW DFT code. That relaxed the cell's atoms again at its volume, to 0.003 eV/Å, and found its force constants by perturbation theory, at 500 eV and Γ. They were interpolated to 4×4×4 wavevectors, with the long-ranged forces of the Born charges. A mode's diffusivity sums its couplings to the others by the heat flux, and we gave that sum's delta function a Gaussian's standard deviation of 1.4 meV, which is four spacings of the lower half of the modes. The modes have Bose–Einstein statistics, and the structure is frozen at every temperature. Anharmonicity, the long free paths of sound waves, any electrons' heat and a film's interfaces are left out.", "known_error": "It usually reads low, and it failed its check on films. For about 55 bulk oxide glasses at room temperature, it gave a median 0.8 of the measured value, and 0.65 to 1.1 for eight in ten. About a quarter of those were measured as diffusivities, which we multiplied by our own heat capacities. For 19 oxide and nitride films the median was 0.8 too, but that range was 0.5 to 1.6, and it predicted the changes between one laboratory's films no better than assuming none. In–Zn and In–Ga–Zn oxides read 0.45 to 0.75, and no oxide of Hf or Zr could be checked. Other temperatures are nearly unchecked, and the cold values can be much lower still, as Si₃N₄'s was at 100 K.", "cautions": ["Some of these results are doubtful; see the notes after them."], "at_300_k_w_per_m_k": 0.631, "along_x_y_and_z_at_300_k_w_per_m_k": [0.58, 0.617, 0.695], "by_temperature_w_per_m_k": {"100 K": 0.35, "150 K": 0.465, "200 K": 0.54, "250 K": 0.592, "300 K": 0.631, "400 K": 0.684, "500 K": 0.718, "600 K": 0.74}, "notes_on_the_results": {"cautions": ["In this cell, some interpolated modes away from Γ are imaginary, and are left out."]}}, "dielectric_response": {"method": "Perturbation theory in r²SCAN+rVV10 by our DFT code, on a shifted 2×2×2 mesh, with the ions' part from the harmonic modes at Γ. One soft mode can dominate that part in a cell.", "known_error": "These weren't themselves checked against measurements. In 356 oxide cells both constants were a median 2% above those of a method in VASP, whose static constant erred by about 25% against measured oxides. That one was 1.6 to 1.8 times too high for five of nine films with much La or Zr, and only 0.4 to 0.6 of the four highest measured constants, those of Nb₂O₅, SrTa₂O₆, LaLuO₃ and a bismuth borate.", "electronic_dielectric_constant": 2.74, "static_dielectric_constant": 8.45, "mean_born_charges_e": {"B": 2.2, "O": -1.78, "Si": 3.25, "Y": 3.63}}, "run_times": ["r²SCAN+rVV10 relaxation, perturbation theory with a field and Allen–Feldman sums in our DFT code (102 atoms): 421 s on 16 vCPUs (AMD EPYC)."]}